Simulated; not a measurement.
{"material": "amorphous Ta₀.₉La₀.₁O₂.₄ on 4H-SiC", "family": "amorphous insulators on GaN and silicon carbide", "design": {"channel": "4H-SiC", "host": "Ta", "guest": "La", "share": 0.1, "nitrogen": 0}, "what": "one cell of amorphous Ta₀.₉La₀.₁O₂.₄", "formula": "La3Ta27O72", "method": "Quenched from the melt with the learned potential PET-MAD, which also gave the vibrations, and relaxed with its cell in r²SCAN (our DFT code). The gap with vibrations is from one snapshot, so its difference from the gap at rest is noisy. A gap is at Γ. It passes over one filled level for every 20 anions, and up to as many empty ones that are spread over fewer than ten atoms. The optical permittivity is from r²SCAN in VASP.", "check_against_measurements": {"summary": "Barriers for holes were compared with 18 photoemission values from three groups, mostly of simple oxides on GaN. A change of insulator within one group's values was 0.63 eV off, against 1.03 eV for predicting no change, but among the metal oxides alone it was hardly better than predicting no change. Barriers for electrons failed the same check (1.6 eV off, no better than no change), and oxynitrides, the interface's own dipole and the other properties are unchecked.", "properties": {"barrier for holes": {"bar": "missed, with an error in a change of 0.63 eV, where 0.5 was allowed and predicting no change gives 1.03", "least_change_taken_as_resolved": "0.65 eV"}}, "failed": {"barrier for electrons": "an error in a change of 1.63 eV, against a bar of 0.50 and 1.60 for predicting no change"}}, "known_limit": "Against 12 measured cases on GaN and SiC, ten of this method's conduction edges were within about 0.8 eV, as often high as low. MgO's was about 3 eV too low, and that of an oxide of Al and Ti 1.5 eV too high. So a change in the barrier for electrons between insulators was no better than predicting none.", "caveats": ["By our own rule, a cell is partly crystallised if its cations' strongest Bragg peak is over half a perfect crystal's. Glassy ones have 0.15 to 0.4 of it, and some lie between.", "The hybrid's gaps of these glasses can miss those of real films by about 2 eV either way. Silica's is 9.9 eV against a measured 8.9 (Afanas'ev and Stesmans, 2000), and MgO's barriers on GaN are 2.3 eV for holes and 0.1 for electrons, against a measured 1.2 and 2.8 (Supardan and colleagues, 2019)."], "quench_ps": 14.1, "partly_crystallised": false, "density_g_cm3": 7.146, "optical_permittivity_zz": 4.0, "gap_ev": {"r2scan": 4.098, "hse06": 5.171, "dielectric_dependent_pbe0": 5.939, "dielectric_dependent_pbe0_with_vibrations": 5.612}, "cations": {"La": {"anions_around": 7.0, "median_bond_angstrom": 2.527}, "Ta": {"anions_around": 5.556, "median_bond_angstrom": 1.957}}, "largest_force_left_ev_angstrom": 0.034, "structure_from_learned_potential": {"lattice_angstrom": [[11.449, 0.0, 0.0], [0.0, 11.449, 0.0], [0.0, 0.0, 11.449]], "sites_fractional": [["O", 0.2919, 0.0377, 0.8275], ["Ta", 0.4232, 0.9297, 0.1797], ["Ta", 0.99, 0.0984, 0.8062], ["O", 0.2647, 0.4378, 0.3388], ["Ta", 0.2653, 0.0842, 0.6571], ["O", 0.8867, 0.812, 0.9852], ["O", 0.692, 0.6871, 0.3487], ["Ta", 0.81, 0.9085, 0.5968], ["O", 0.5517, 0.3524, 0.7798], ["O", 0.0539, 0.8105, 0.3393], ["Ta", 0.5163, 0.1563, 0.2993], ["O", 0.3545, 0.3432, 0.9244], ["O", 0.254, 0.9117, 0.1668], ["O", 0.9131, 0.212, 0.897], ["O", 0.8905, 0.6406, 0.815], ["Ta", 0.5548, 0.7855, 0.9338], ["O", 0.2525, 0.178, 0.5183], ["O", 0.554, 0.618, 0.5558], ["Ta", 0.5849, 0.6903, 0.2296], ["O", 0.6272, 0.3995, 0.5243], ["O", 0.7904, 0.4212, 0.897], ["Ta", 0.6445, 0.406, 0.1485], ["O", 0.5054, 0.5701, 0.3323], ["O", 0.444, 0.6429, 0.1257], ["O", 0.1086, 0.1555, 0.7133], ["O", 0.4241, 0.268, 0.3739], ["O", 0.4284, 0.058, 0.6204], ["O", 0.3853, 0.3902, 0.5871], ["O", 0.4988, 0.1334, 0.9338], ["O", 0.1201, 0.0354, 0.36], ["Ta", 0.8461, 0.6429, 0.6553], ["O", 0.6938, 0.8969, 0.4841], ["Ta", 0.6362, 0.4772, 0.8472], ["O", 0.6436, 0.2463, 0.2439], ["O", 0.2717, 0.6711, 0.2831], ["O", 0.7305, 0.5063, 0.7079], ["O", 0.4843, 0.8248, 0.2839], ["Ta", 0.5536, 0.9691, 0.5582], ["O", 0.8012, 0.5617, 0.5131], ["Ta", 0.9888, 0.6869, 0.9399], ["O", 0.1859, 0.2429, 0.2507], ["O", 0.7214, 0.4371, 0.316], ["O", 0.6031, 0.3932, 0.992], ["O", 0.8074, 0.3438, 0.1255], ["O", 0.9294, 0.3807, 0.6377], ["Ta", 0.8322, 0.2922, 0.2984], ["Ta", 0.1907, 0.0792, 0.2124], ["O", 0.0972, 0.7422, 0.0763], ["O", 0.034, 0.4028, 0.8356], ["Ta", 0.9346, 0.3791, 0.9616], ["Ta", 0.3793, 0.3958, 0.7637], ["O", 0.8787, 0.0114, 0.7214], ["Ta", 0.9632, 0.9906, 0.3151], ["O", 0.8516, 0.9, 0.2176], ["O", 0.2008, 0.9393, 0.6244], ["Ta", 0.3485, 0.1753, 0.9173], ["O", 0.5694, 0.074, 0.424], ["O", 0.9686, 0.5407, 0.0121], ["Ta", 0.2963, 0.3299, 0.4693], ["O", 0.5431, 0.0432, 0.1685], ["O", 0.7382, 0.7641, 0.6719], ["O", 0.9314, 0.786, 0.5963], ["O", 0.028, 0.5962, 0.6313], ["O", 0.3612, 0.0643, 0.2767], ["Ta", 0.3681, 0.5259, 0.2151], ["Ta", 0.1224, 0.7045, 0.2345], ["O", 0.1129, 0.7334, 0.8492], ["O", 0.0479, 0.0256, 0.1567], ["La", 0.6828, 0.1188, 0.8554], ["O", 0.91, 0.9723, 0.4727], ["Ta", 0.6479, 0.5393, 0.4396], ["Ta", 0.4447, 0.6845, 0.657], ["O", 0.8801, 0.1315, 0.288], ["La", 0.1311, 0.7739, 0.5464], ["Ta", 0.7801, 0.9004, 0.0707], ["Ta", 0.1201, 0.3948, 0.2157], ["O", 0.4659, 0.5501, 0.7687], ["O", 0.2969, 0.6674, 0.606], ["O", 0.6395, 0.8041, 0.1055], ["O", 0.332, 0.2302, 0.746], ["Ta", 0.0791, 0.4472, 0.6744], ["O", 0.9785, 0.3577, 0.308], ["O", 0.4556, 0.7817, 0.8032], ["Ta", 0.7695, 0.3516, 0.6034], ["O", 0.7408, 0.2302, 0.6974], ["O", 0.6225, 0.6367, 0.9111], ["O", 0.2319, 0.4684, 0.7481], ["O", 0.6651, 0.8951, 0.904], ["La", 0.2177, 0.8843, 0.9496], ["O", 0.2378, 0.4812, 0.1237], ["O", 0.6635, 0.5688, 0.1421], ["O", 0.4711, 0.8314, 0.5721], ["O", 0.781, 0.0503, 0.0256], ["O", 0.4293, 0.8694, 0.0211], ["O", 0.15, 0.3867, 0.5403], ["O", 0.8072, 0.2736, 0.4608], ["O", 0.0491, 0.335, 0.0825], ["O", 0.0597, 0.5585, 0.2569], ["O", 0.662, 0.9932, 0.6776], ["O", 0.0571, 0.9944, 0.9023], ["O", 0.267, 0.1175, 0.0512], ["O", 0.4752, 0.4028, 0.183]]}, "structure_after_r2scan": {"lattice_angstrom": [[11.399, 0.019, 0.13], [0.019, 11.388, -0.05], [0.13, -0.05, 11.555]], "sites_fractional": [["O", 0.2859, 0.036, 0.825], ["Ta", 0.4285, 0.9233, 0.1798], ["Ta", 0.9841, 0.1023, 0.8027], ["O", 0.2661, 0.4377, 0.3429], ["Ta", 0.2626, 0.084, 0.6563], ["O", 0.882, 0.8162, 0.9881], ["O", 0.6984, 0.6837, 0.3443], ["Ta", 0.8091, 0.9057, 0.5962], ["O", 0.5523, 0.3499, 0.782], ["O", 0.0489, 0.8117, 0.3365], ["Ta", 0.521, 0.1532, 0.2976], ["O", 0.3496, 0.3425, 0.9234], ["O", 0.2572, 0.9075, 0.1762], ["O", 0.9061, 0.2158, 0.8957], ["O", 0.8911, 0.6431, 0.815], ["Ta", 0.5523, 0.7856, 0.9336], ["O", 0.2535, 0.1769, 0.5183], ["O", 0.5573, 0.6191, 0.5563], ["Ta", 0.588, 0.6889, 0.2305], ["O", 0.6291, 0.4003, 0.5241], ["O", 0.7921, 0.4282, 0.8973], ["Ta", 0.6474, 0.4039, 0.1464], ["O", 0.5076, 0.5716, 0.3365], ["O", 0.4463, 0.6429, 0.1326], ["O", 0.107, 0.1601, 0.7133], ["O", 0.4279, 0.2657, 0.374], ["O", 0.4263, 0.0574, 0.6193], ["O", 0.3868, 0.3877, 0.5883], ["O", 0.4927, 0.1296, 0.9323], ["O", 0.1154, 0.0402, 0.3598], ["Ta", 0.8511, 0.6402, 0.6562], ["O", 0.6928, 0.8889, 0.4862], ["Ta", 0.6363, 0.4761, 0.8488], ["O", 0.65, 0.243, 0.2404], ["O", 0.2686, 0.672, 0.2882], ["O", 0.729, 0.5074, 0.709], ["O", 0.4856, 0.8234, 0.2891], ["Ta", 0.5533, 0.9678, 0.5562], ["O", 0.8034, 0.56, 0.5136], ["Ta", 0.9852, 0.6911, 0.9407], ["O", 0.1895, 0.2431, 0.245], ["O", 0.721, 0.4355, 0.3137], ["O", 0.606, 0.387, 0.9927], ["O", 0.8146, 0.3455, 0.1217], ["O", 0.928, 0.3904, 0.6405], ["Ta", 0.8334, 0.2922, 0.2974], ["Ta", 0.1923, 0.0758, 0.2163], ["O", 0.0936, 0.7425, 0.0773], ["O", 0.0356, 0.3996, 0.8375], ["Ta", 0.9323, 0.3808, 0.9652], ["Ta", 0.3791, 0.3947, 0.7649], ["O", 0.8764, 0.01, 0.7193], ["Ta", 0.9597, 0.9869, 0.3126], ["O", 0.844, 0.9046, 0.215], ["O", 0.1972, 0.9405, 0.6182], ["Ta", 0.3426, 0.1729, 0.9155], ["O", 0.5714, 0.071, 0.4211], ["O", 0.9668, 0.5434, 0.0111], ["Ta", 0.2987, 0.3291, 0.4714], ["O", 0.5514, 0.0356, 0.169], ["O", 0.7412, 0.7622, 0.6745], ["O", 0.9323, 0.7833, 0.5894], ["O", 0.033, 0.5984, 0.6347], ["O", 0.366, 0.0653, 0.2698], ["Ta", 0.3696, 0.5261, 0.2229], ["Ta", 0.1215, 0.7051, 0.2326], ["O", 0.1109, 0.7423, 0.8535], ["O", 0.0535, 0.0151, 0.1563], ["La", 0.6787, 0.1213, 0.8524], ["O", 0.9045, 0.9719, 0.4686], ["Ta", 0.6519, 0.5409, 0.4391], ["Ta", 0.4451, 0.6838, 0.6585], ["O", 0.8812, 0.131, 0.2853], ["La", 0.1354, 0.771, 0.5415], ["Ta", 0.7721, 0.9077, 0.0704], ["Ta", 0.1223, 0.3941, 0.2121], ["O", 0.4664, 0.5486, 0.7685], ["O", 0.2976, 0.6656, 0.6091], ["O", 0.6336, 0.8051, 0.1057], ["O", 0.3316, 0.2291, 0.7463], ["Ta", 0.0811, 0.4476, 0.6797], ["O", 0.9801, 0.3575, 0.3043], ["O", 0.4609, 0.7818, 0.8014], ["Ta", 0.7704, 0.3546, 0.602], ["O", 0.7448, 0.2314, 0.6946], ["O", 0.6182, 0.6338, 0.9152], ["O", 0.2336, 0.4722, 0.7498], ["O", 0.6634, 0.8966, 0.9061], ["La", 0.2069, 0.894, 0.9608], ["O", 0.2449, 0.4831, 0.127], ["O", 0.6671, 0.5669, 0.1396], ["O", 0.4696, 0.8305, 0.5738], ["O", 0.7754, 0.0569, 0.0223], ["O", 0.4247, 0.867, 0.0202], ["O", 0.1519, 0.3857, 0.5455], ["O", 0.8139, 0.2776, 0.459], ["O", 0.0543, 0.3382, 0.0793], ["O", 0.0583, 0.5588, 0.2528], ["O", 0.6594, 0.9945, 0.6745], ["O", 0.0488, 0.002, 0.9005], ["O", 0.2615, 0.1105, 0.0485], ["O", 0.4788, 0.4026, 0.1866]]}, "run_times": ["r²SCAN and HSE06 on the channel's crystal in our DFT code (8 atoms): 8 s on 16 vCPUs (Intel Xeon).", "melt, quench and vibrations of the glass with PET-MAD, 6 runs (102 atoms): 1,970 to 2,643 s each on 4 vCPUs (AMD EPYC).", "r²SCAN relaxation of the glass in our DFT code, 6 runs (102 atoms): 142 to 890 s each on 16 vCPUs (AMD EPYC, Intel Xeon).", "levels of the glass in our DFT code, once with HSE06 and twice with dielectric-dependent PBE0, 6 runs (102 atoms): 246 to 553 s each on 16 vCPUs (AMD EPYC).", "melt and quench of the insulator on the channel with PET-MAD, 10 runs (275 atoms): 1,286 to 1,705 s each on 16 vCPUs (AMD EPYC).", "r²SCAN relaxation of the stack in our DFT code, 10 runs (371 atoms): 244 to 424 s each on 16 vCPUs (AMD EPYC, Intel Xeon)."]}